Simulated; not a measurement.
{"formula": "Li2PtH2", "space_group": "Immm", "property": "Seebeck coefficient against doping and temperature", "of": {"carriers": "electrons"}, "method": {"name": "Boltzmann equation at a constant relaxation time, on r²SCAN's bands with spin–orbit coupling", "program": "The DFT code and BoltzTraP2 26.3.1", "known_error": "In our tests on six undoped semimetals at 300 K, it had the wrong sign in four, and missed the measured coefficients by 9 to 177 μV/K. In later tests with the DFT code on ScAs and WSi₂, whose bands overlap by over 1 eV, it had the right signs, and missed their small coefficients by up to 7 μV/K. Our only test on a doped crystal whose bands overlap by over 0.1 eV in r²SCAN was Cu₃SbSe₄, which is really a semiconductor, and there it missed measured coefficients by up to 340 μV/K."}, "notes": ["Each mass is that of one parabolic band with as many electrons and the same conductivity or Seebeck coefficient. Those are of the electrons alone, and count the undoped crystal's own among them.", "While one sign of carrier conducts, the coefficient depends on how the relaxation time changes with energy, and not on its length. The second set of values has scattering in proportion to the density of states, which in doped crystals missed measurements by more, nearly always falling short, and sometimes had the wrong sign. Among undoped semimetals it had the measured sign in CoSi, NbP, NbAs, TaAs and ScAs, but on r²SCAN's bands not in Fe₂VAl.", "Doping only moves the Fermi level in the static crystal's bands, which is crude at 10²¹ per cm³. Phonon drag and polarons are left out, and whether the crystal can be so doped or so heated isn't calculated."], "caution": "Some of these results are doubtful; see the notes after them.", "values": {"net_doping_per_cm3": [1e+18, 1e+19, 1e+20, 1e+21], "seebeck_coefficient_microvolt_per_K": {"300 K": [6, 6, 7, 12], "600 K": [12, 12, 12, 14], "900 K": [14, 14, 14, 10]}, "seebeck_coefficient_with_scattering_by_density_of_states_microvolt_per_K": {"300 K": [10, 10, 10, 19], "600 K": [18, 18, 19, 27], "900 K": [21, 21, 23, 27]}, "seebeck_coefficient_by_axis_microvolt_per_K": {"a": {"300 K": [15, 15, 17, 34], "600 K": [29, 30, 31, 46], "900 K": [38, 38, 40, 44]}, "b": {"300 K": [-5, -5, -5, -5], "600 K": [-10, -10, -10, -11], "900 K": [-16, -16, -16, -18]}, "c": {"300 K": [-6, -6, -6, 4], "600 K": [-8, -8, -7, 4], "900 K": [-12, -12, -12, -10]}}, "conductivity_over_relaxation_time_1e18_per_ohm_m_s": {"300 K": [350, 350, 340, 290], "600 K": [340, 340, 340, 300], "900 K": [340, 340, 340, 310]}, "conductivity_over_relaxation_time_by_axis_1e18_per_ohm_m_s": {"a": {"300 K": [570, 570, 560, 370], "600 K": [560, 560, 540, 380], "900 K": [550, 550, 540, 410]}, "b": {"300 K": [450, 450, 450, 490], "600 K": [450, 450, 450, 490], "900 K": [450, 450, 450, 490]}, "c": {"300 K": [21, 21, 21, 22], "600 K": [21, 21, 21, 21], "900 K": [20, 20, 20, 21]}}, "undoped_seebeck_coefficient_microvolt_per_K": {"300 K": 6, "600 K": 12, "900 K": 14}, "undoped_seebeck_coefficient_with_scattering_by_density_of_states_microvolt_per_K": {"300 K": 10, "600 K": 18, "900 K": 21}, "undoped_seebeck_coefficient_by_axis_microvolt_per_K": {"a": {"300 K": 15, "600 K": 29, "900 K": 38}, "b": {"300 K": -5, "600 K": -10, "900 K": -16}, "c": {"300 K": -6, "600 K": -8, "900 K": -12}}, "undoped_conductivity_over_relaxation_time_1e18_per_ohm_m_s": {"300 K": 350, "600 K": 340, "900 K": 340}, "undoped_conductivity_over_relaxation_time_by_axis_1e18_per_ohm_m_s": {"a": {"300 K": 570, "600 K": 560, "900 K": 550}, "b": {"300 K": 450, "600 K": 450, "900 K": 450}, "c": {"300 K": 21, "600 K": 20, "900 K": 20}}, "undoped_carriers_of_each_sign_per_cm3": {"300 K": 1.2e+21, "600 K": 1.2e+21, "900 K": 1.3e+21}, "fermi_level_above_the_conduction_band_bottom_eV": {"300 K": [0.59, 0.6, 0.61, 0.73], "600 K": [0.59, 0.59, 0.61, 0.73], "900 K": [0.59, 0.59, 0.6, 0.72]}, "conductivity_mass_in_electron_masses": {"300 K": [0.23, 0.23, 0.23, 0.27], "600 K": [0.23, 0.23, 0.23, 0.26], "900 K": [0.23, 0.23, 0.23, 0.26]}, "seebeck_mass_in_electron_masses": {"300 K": [0.29, 0.29, 0.29, 0.37], "600 K": [0.32, 0.32, 0.33, 0.57], "900 K": [0.41, 0.41, 0.43, 0.68]}, "overlap_of_these_bands_eV": 0.94}, "structure": {"cell": {"a": 3.02, "b": 3.241, "c": 10.052}, "sites": [["Li", "4i", 0, 0, 0.3619], ["Pt", "2a", 0, 0, 0], ["H", "4i", 0, 0, 0.1641]], "relaxed_in": "r²SCAN", "starting_structure": "a calculated one from the Materials Project"}, "ground_state": {"method": "r²SCAN", "program": "dft", "energy_above_hull_meV_per_atom": 0, "magnetic_order": "none"}, "notes_on_the_results": {"notes": ["The undoped crystal's own electrons and holes change the coefficient by 10 μV/K or more up to 10²¹ per cm³ at 300 K, up to 10²¹ at 600 K and up to 10²¹ at 900 K, and the second set's often at heavier doping and lower temperature too. Those values, of which some even have their sign reversed, hang on the overlap, and on giving electrons and holes the same relaxation time. r²SCAN can close a real gap. HSE06 gives these bands no gap.", "The bands have an overlap of 0.94 eV, against an overlap of 1.34 eV without spin–orbit coupling. A narrow gap or an overlap can change much with the method, and these results with it.", "Within 0.3 eV of their bottom, the conduction bands have minima at a point near k = (0.02, 0.52, 0) (2 valleys) and at the zone-boundary point k = (0, 0.5, 0.5) (2 valleys). Here k is in the reciprocal axes of the conventional cell. Valleys with a barrier of under 15 meV between them count as one.", "BoltzTraP2 interpolated the bands from 659 k-points that symmetry leaves distinct, and misses further points in and around the overlap by about 7 meV.", "If the real crystal has a gap, even HSE06 may leave it too narrow or closed, since the structure was relaxed without one, which can move the bonds that set it.", "The undoped values hang on the overlap, and the coefficient above all on the assumption that electrons and holes have the same relaxation time.", "The values without an axis are for grains of all orientations side by side. It can conduct under 5% as well along c as it does at best, so the coefficient there is of little use, and a few carriers of the other sign can set it.", "No doping that was calculated gives the coefficient the carriers' own sign, so they have no power factor."]}, "run_times": {"this_property": ["r²SCAN+SOC single point with band energies, 3 runs (5 atoms, 1,125 k-points): from 6 s (bands at 292 k-points) to 8 s (bands at 264 k-points) on 16 vCPUs (AMD EPYC), summing to 21 s.", "BoltzTraP2, band interpolation and Boltzmann transport (5 atoms, 4 bands, 659 irreducible k-points): 12 s on 4 vCPUs (AMD EPYC).", "BoltzTraP2, band interpolation and search for valleys (5 atoms, 4 bands, 659 irreducible k-points): 10 s on 4 vCPUs (AMD EPYC).", "Together these used 7.1 vCPU-minutes."]}}